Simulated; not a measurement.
{"material": "amorphous Ti₀.₇Al₀.₃O₁.₃₅N₀.₃₄ on GaN", "family": "amorphous insulators on GaN and silicon carbide", "design": {"channel": "GaN", "host": "Ti", "guest": "Al", "share": 0.3, "nitrogen": 0.2}, "what": "one periodic stack of amorphous Ti₀.₇Al₀.₃O₁.₃₅N₀.₃₄ and GaN(0001), with two interfaces", "formula": "Al13Ga120Ti31H18N137O65", "method": "Quenched from the melt with the learned potential PET-MAD, and partly relaxed in r²SCAN with the channel's inner planes held. The barriers use this stack's line-up, HSE06 edges for the channel, and dielectric-dependent PBE0 edges for the vibrating glass. The channel is two mirrored halves, whose backs are capped with hydrogen and face each other across a gap.", "check_against_measurements": {"summary": "Barriers for holes were compared with 18 photoemission values from three groups, mostly of simple oxides on GaN. A change of insulator within one group's values was 0.63 eV off, against 1.03 eV for predicting no change, but among the metal oxides alone it was hardly better than predicting no change. Barriers for electrons failed the same check (1.6 eV off, no better than no change), and oxynitrides, the interface's own dipole and the other properties are unchecked.", "properties": {"barrier for holes": {"bar": "missed, with an error in a change of 0.63 eV, where 0.5 was allowed and predicting no change gives 1.03", "least_change_taken_as_resolved": "0.65 eV"}}, "failed": {"barrier for electrons": "an error in a change of 1.63 eV, against a bar of 0.50 and 1.60 for predicting no change"}}, "known_limit": "Against 12 measured cases on GaN and SiC, ten of this method's conduction edges were within about 0.8 eV, as often high as low. MgO's was about 3 eV too low, and that of an oxide of Al and Ti 1.5 eV too high. So a change in the barrier for electrons between insulators was no better than predicting none.", "caveats": ["By our own rule, a cell is partly crystallised if its cations' strongest Bragg peak is over half a perfect crystal's. Glassy ones have 0.15 to 0.4 of it, and some lie between.", "The hybrid's gaps of these glasses can miss those of real films by about 2 eV either way. Silica's is 9.9 eV against a measured 8.9 (Afanas'ev and Stesmans, 2000), and MgO's barriers on GaN are 2.3 eV for holes and 0.1 for electrons, against a measured 1.2 and 2.8 (Supardan and colleagues, 2019)."], "why_null": "On GaN, this method put the conduction edge about 3 eV too low for MgO, and 1.5 eV too high for an oxide of Al and Ti, so it gives no barrier for electrons for insulators like those.", "against_photoemission": "This very pair wasn't compared. In the check's TiO₂ on GaN, the insulator's conduction edge over the channel's valence edge is 0.53 eV above one group's measured value, and the barrier for holes is 0.34 eV above one group's measured value. Nitrogen moves the valence edge, and this design may miss by another amount.", "quench_ps": 13.8, "partly_crystallised": false, "strongest_bragg_peak_of_the_cations": 0.244, "barriers_ev": {"electrons": null, "holes": 0.05}, "r2scan_gap_at_one_k_point_ev": 1.731, "largest_force_left_ev_angstrom": 0.135, "structure_from_learned_potential": {"lattice_angstrom": [[9.567, 5.524, 0.0], [-9.567, 5.524, 0.0], [0.0, 0.0, 45.846]], "sites_fractional": [["Ga", 0.9949, 0.5035, 0.6121], ["Ga", 0.1644, 0.8329, 0.6104], ["Ga", 0.9994, 0.0034, 0.609], ["Ga", 0.1643, 0.3436, 0.6127], ["Ga", 0.3365, 0.6707, 0.6115], ["Ga", 0.3298, 0.1652, 0.61], ["Ga", 0.4996, 0.5023, 0.6116], ["Ga", 0.6653, 0.8368, 0.6116], ["Ga", 0.501, 0.0043, 0.6127], ["Ga", 0.6601, 0.3357, 0.6153], ["Ga", 0.8295, 0.6691, 0.6104], ["Ga", 0.8321, 0.1696, 0.6123], ["N", 0.1667, 0.6669, 0.5983], ["N", 0.3327, 0.9991, 0.5975], ["N", 0.1654, 0.1749, 0.5983], ["N", 0.3334, 0.5025, 0.5976], ["N", 0.5007, 0.8385, 0.5974], ["N", 0.4967, 0.3337, 0.598], ["N", 0.6626, 0.6705, 0.5975], ["N", 0.832, 0.0032, 0.5976], ["N", 0.6671, 0.1727, 0.5989], ["N", 0.8264, 0.4978, 0.5977], ["N", 0.9989, 0.8362, 0.5966], ["N", 0.9964, 0.3366, 0.5982], ["Ga", 0.1668, 0.6661, 0.5554], ["Ga", 0.3339, 0.9994, 0.5551], ["Ga", 0.167, 0.1687, 0.5552], ["Ga", 0.3335, 0.5001, 0.5553], ["Ga", 0.5003, 0.8342, 0.5553], ["Ga", 0.5009, 0.3338, 0.5555], ["Ga", 0.6659, 0.6672, 0.5551], ["Ga", 0.8325, 0.0004, 0.555], ["Ga", 0.6669, 0.1682, 0.5561], ["Ga", 0.8319, 0.4986, 0.5556], ["Ga", 0.9998, 0.8332, 0.5546], ["Ga", 0.9995, 0.3337, 0.5556], ["N", 0.0, 0.5, 0.5414], ["N", 0.1667, 0.8333, 0.5414], ["N", 0.0, 0.0, 0.5414], ["N", 0.1667, 0.3333, 0.5414], ["N", 0.3333, 0.6667, 0.5414], ["N", 0.3333, 0.1667, 0.5414], ["N", 0.5, 0.5, 0.5414], ["N", 0.6667, 0.8333, 0.5414], ["N", 0.5, 0.0, 0.5414], ["N", 0.6667, 0.3333, 0.5414], ["N", 0.8333, 0.6667, 0.5414], ["N", 0.8333, 0.1667, 0.5414], ["Ga", 0.0, 0.5, 0.4987], ["Ga", 0.1667, 0.8333, 0.4987], ["Ga", 0.0, 0.0, 0.4987], ["Ga", 0.1667, 0.3333, 0.4987], ["Ga", 0.3333, 0.6667, 0.4987], ["Ga", 0.3333, 0.1667, 0.4987], ["Ga", 0.5, 0.5, 0.4987], ["Ga", 0.6667, 0.8333, 0.4987], ["Ga", 0.5, 0.0, 0.4987], ["Ga", 0.6667, 0.3333, 0.4987], ["Ga", 0.8333, 0.6667, 0.4987], ["Ga", 0.8333, 0.1667, 0.4987], ["N", 0.1667, 0.6667, 0.4847], ["N", 0.3333, 1.0, 0.4847], ["N", 0.1667, 0.1667, 0.4847], ["N", 0.3333, 0.5, 0.4847], ["N", 0.5, 0.8333, 0.4847], ["N", 0.5, 0.3333, 0.4847], ["N", 0.6667, 0.6667, 0.4847], ["N", 0.8333, 1.0, 0.4847], ["N", 0.6667, 0.1667, 0.4847], ["N", 0.8333, 0.5, 0.4847], ["N", 0.0, 0.8333, 0.4847], ["N", 1.0, 0.3333, 0.4847], ["Ga", 0.1667, 0.6667, 0.442], ["Ga", 0.3333, 1.0, 0.442], ["Ga", 0.1667, 0.1667, 0.442], ["Ga", 0.3333, 0.5, 0.442], ["Ga", 0.5, 0.8333, 0.442], ["Ga", 0.5, 0.3333, 0.442], ["Ga", 0.6667, 0.6667, 0.442], ["Ga", 0.8333, 1.0, 0.442], ["Ga", 0.6667, 0.1667, 0.442], ["Ga", 0.8333, 0.5, 0.442], ["Ga", 0.0, 0.8333, 0.442], ["Ga", 1.0, 0.3333, 0.442], ["N", 0.0, 0.5, 0.4281], ["N", 0.1667, 0.8333, 0.4281], ["N", 0.0, 0.0, 0.4281], ["N", 0.1667, 0.3333, 0.4281], ["N", 0.3333, 0.6667, 0.4281], ["N", 0.3333, 0.1667, 0.4281], ["N", 0.5, 0.5, 0.4281], ["N", 0.6667, 0.8333, 0.4281], ["N", 0.5, 0.0, 0.4281], ["N", 0.6667, 0.3333, 0.4281], ["N", 0.8333, 0.6667, 0.4281], ["N", 0.8333, 0.1667, 0.4281], ["Ga", 0.0, 0.5, 0.3854], ["Ga", 0.1667, 0.8333, 0.3854], ["Ga", 0.0, 0.0, 0.3854], ["Ga", 0.1667, 0.3333, 0.3854], ["Ga", 0.3333, 0.6667, 0.3854], ["Ga", 0.3333, 0.1667, 0.3854], ["Ga", 0.5, 0.5, 0.3854], ["Ga", 0.6667, 0.8333, 0.3854], ["Ga", 0.5, 0.0, 0.3854], ["Ga", 0.6667, 0.3333, 0.3854], ["Ga", 0.8333, 0.6667, 0.3854], ["Ga", 0.8333, 0.1667, 0.3854], ["N", 0.1667, 0.6667, 0.3714], ["N", 0.3333, 1.0, 0.3714], ["N", 0.1667, 0.1667, 0.3714], ["N", 0.3333, 0.5, 0.3714], ["N", 0.5, 0.8333, 0.3714], ["N", 0.5, 0.3333, 0.3714], ["N", 0.6667, 0.6667, 0.3714], ["N", 0.8333, 1.0, 0.3714], ["N", 0.6667, 0.1667, 0.3714], ["N", 0.8333, 0.5, 0.3714], ["N", 0.0, 0.8333, 0.3714], ["N", 1.0, 0.3333, 0.3714], ["H", 0.3333, 1.0, 0.3492], ["H", 0.1667, 0.1667, 0.3492], ["H", 0.3333, 0.5, 0.3492], ["H", 0.5, 0.8333, 0.3492], ["H", 0.6667, 0.6667, 0.3492], ["H", 0.6667, 0.1667, 0.3492], ["H", 0.8333, 0.5, 0.3492], ["H", 0.0, 0.8333, 0.3492], ["H", 1.0, 0.3333, 0.3492], ["Ga", 0.9997, 0.5017, 0.0012], ["Ga", 0.1744, 0.8383, 0.9985], ["Ga", 0.9985, 0.0032, 0.9975], ["Ga", 0.1655, 0.3321, 0.0011], ["Ga", 0.3347, 0.6627, 0.9995], ["Ga", 0.3295, 0.1663, 0.0015], ["Ga", 0.4977, 0.4968, 0.9997], ["Ga", 0.6663, 0.8317, 0.9999], ["Ga", 0.5049, 0.0049, 0.0006], ["Ga", 0.666, 0.3351, 0.0033], ["Ga", 0.8306, 0.6657, 0.9999], ["Ga", 0.8354, 0.1666, 0.0021], ["N", 0.1699, 0.6697, 0.0128], ["N", 0.3377, 0.0027, 0.0145], ["N", 0.164, 0.1663, 0.0152], ["N", 0.3334, 0.497, 0.0147], ["N", 0.4999, 0.8343, 0.0128], ["N", 0.4977, 0.3324, 0.0146], ["N", 0.6641, 0.6642, 0.0141], ["N", 0.8311, 0.9975, 0.0141], ["N", 0.6694, 0.1682, 0.015], ["N", 0.8332, 0.5026, 0.0152], ["N", 0.0018, 0.8336, 0.0116], ["N", 0.0001, 0.3355, 0.0147], ["Ga", 0.1676, 0.6677, 0.0561], ["Ga", 0.3338, 0.0001, 0.0568], ["Ga", 0.1662, 0.1666, 0.0569], ["Ga", 0.3336, 0.4994, 0.0568], ["Ga", 0.5002, 0.8333, 0.0562], ["Ga", 0.4993, 0.3335, 0.057], ["Ga", 0.6663, 0.666, 0.0566], ["Ga", 0.8338, 0.9992, 0.0565], ["Ga", 0.6669, 0.1663, 0.0574], ["Ga", 0.8338, 0.5011, 0.0573], ["Ga", 0.0006, 0.834, 0.0554], ["Ga", 0.0004, 0.3337, 0.0571], ["N", 0.0, 0.5, 0.0706], ["N", 0.1667, 0.8333, 0.0706], ["N", 0.0, 0.0, 0.0706], ["N", 0.1667, 0.3333, 0.0706], ["N", 0.3333, 0.6667, 0.0706], ["N", 0.3333, 0.1667, 0.0706], ["N", 0.5, 0.5, 0.0706], ["N", 0.6667, 0.8333, 0.0706], ["N", 0.5, 0.0, 0.0706], ["N", 0.6667, 0.3333, 0.0706], ["N", 0.8333, 0.6667, 0.0706], ["N", 0.8333, 0.1667, 0.0706], ["Ga", 0.0, 0.5, 0.1133], ["Ga", 0.1667, 0.8333, 0.1133], ["Ga", 0.0, 0.0, 0.1133], ["Ga", 0.1667, 0.3333, 0.1133], ["Ga", 0.3333, 0.6667, 0.1133], ["Ga", 0.3333, 0.1667, 0.1133], ["Ga", 0.5, 0.5, 0.1133], ["Ga", 0.6667, 0.8333, 0.1133], ["Ga", 0.5, 0.0, 0.1133], ["Ga", 0.6667, 0.3333, 0.1133], ["Ga", 0.8333, 0.6667, 0.1133], ["Ga", 0.8333, 0.1667, 0.1133], ["N", 0.1667, 0.6667, 0.1273], ["N", 0.3333, 1.0, 0.1273], ["N", 0.1667, 0.1667, 0.1273], ["N", 0.3333, 0.5, 0.1273], ["N", 0.5, 0.8333, 0.1273], ["N", 0.5, 0.3333, 0.1273], ["N", 0.6667, 0.6667, 0.1273], ["N", 0.8333, 1.0, 0.1273], ["N", 0.6667, 0.1667, 0.1273], ["N", 0.8333, 0.5, 0.1273], ["N", 0.0, 0.8333, 0.1273], ["N", 1.0, 0.3333, 0.1273], ["Ga", 0.1667, 0.6667, 0.17], ["Ga", 0.3333, 1.0, 0.17], ["Ga", 0.1667, 0.1667, 0.17], ["Ga", 0.3333, 0.5, 0.17], ["Ga", 0.5, 0.8333, 0.17], ["Ga", 0.5, 0.3333, 0.17], ["Ga", 0.6667, 0.6667, 0.17], ["Ga", 0.8333, 1.0, 0.17], ["Ga", 0.6667, 0.1667, 0.17], ["Ga", 0.8333, 0.5, 0.17], ["Ga", 0.0, 0.8333, 0.17], ["Ga", 1.0, 0.3333, 0.17], ["N", 0.0, 0.5, 0.1839], ["N", 0.1667, 0.8333, 0.1839], ["N", 0.0, 0.0, 0.1839], ["N", 0.1667, 0.3333, 0.1839], ["N", 0.3333, 0.6667, 0.1839], ["N", 0.3333, 0.1667, 0.1839], ["N", 0.5, 0.5, 0.1839], ["N", 0.6667, 0.8333, 0.1839], ["N", 0.5, 0.0, 0.1839], ["N", 0.6667, 0.3333, 0.1839], ["N", 0.8333, 0.6667, 0.1839], ["N", 0.8333, 0.1667, 0.1839], ["Ga", 0.0, 0.5, 0.2266], ["Ga", 0.1667, 0.8333, 0.2266], ["Ga", 0.0, 0.0, 0.2266], ["Ga", 0.1667, 0.3333, 0.2266], ["Ga", 0.3333, 0.6667, 0.2266], ["Ga", 0.3333, 0.1667, 0.2266], ["Ga", 0.5, 0.5, 0.2266], ["Ga", 0.6667, 0.8333, 0.2266], ["Ga", 0.5, 0.0, 0.2266], ["Ga", 0.6667, 0.3333, 0.2266], ["Ga", 0.8333, 0.6667, 0.2266], ["Ga", 0.8333, 0.1667, 0.2266], ["N", 0.1667, 0.6667, 0.2406], ["N", 0.3333, 1.0, 0.2406], ["N", 0.1667, 0.1667, 0.2406], ["N", 0.3333, 0.5, 0.2406], ["N", 0.5, 0.8333, 0.2406], ["N", 0.5, 0.3333, 0.2406], ["N", 0.6667, 0.6667, 0.2406], ["N", 0.8333, 1.0, 0.2406], ["N", 0.6667, 0.1667, 0.2406], ["N", 0.8333, 0.5, 0.2406], ["N", 0.0, 0.8333, 0.2406], ["N", 1.0, 0.3333, 0.2406], ["H", 0.3333, 1.0, 0.2628], ["H", 0.1667, 0.1667, 0.2628], ["H", 0.3333, 0.5, 0.2628], ["H", 0.5, 0.8333, 0.2628], ["H", 0.6667, 0.6667, 0.2628], ["H", 0.6667, 0.1667, 0.2628], ["H", 0.8333, 0.5, 0.2628], ["H", 0.0, 0.8333, 0.2628], ["H", 1.0, 0.3333, 0.2628], ["Ti", 0.5171, 0.8556, 0.6719], ["N", 0.1803, 0.9004, 0.7554], ["O", 0.3998, 0.1011, 0.9165], ["O", 0.6202, 0.4848, 0.7627], ["Ti", 0.6423, 0.179, 0.677], ["O", 0.9048, 0.583, 0.9063], ["O", 0.6594, 0.2599, 0.857], ["O", 0.9751, 0.7597, 0.8545], ["O", 0.9212, 0.4073, 0.8624], ["O", 0.2856, 0.3147, 0.8083], ["Ti", 0.8317, 0.4952, 0.9415], ["Al", 0.9688, 0.6596, 0.6693], ["N", 0.1837, 0.0099, 0.8089], ["N", 0.2072, 0.5244, 0.9075], ["Ti", 0.4384, 0.3002, 0.9327], ["O", 0.738, 0.5401, 0.8592], ["Al", 0.3461, 0.5059, 0.6687], ["O", 0.1689, 0.4077, 0.6514], ["Ti", 0.5548, 0.3204, 0.7405], ["O", 0.6651, 0.7979, 0.96], ["O", 0.8215, 0.3006, 0.6956], ["O", 0.2468, 0.666, 0.7558], ["O", 0.7879, 0.6256, 0.9592], ["Al", 0.6126, 0.9355, 0.742], ["O", 0.2659, 0.8941, 0.8601], ["Al", 0.9947, 0.1787, 0.9441], ["N", 0.3957, 0.6167, 0.7038], ["O", 0.2945, 0.3294, 0.686], ["O", 0.0452, 0.3434, 0.7787], ["O", 0.8363, 0.1702, 0.9607], ["Ti", 0.1482, 0.8444, 0.8295], ["O", 0.2944, 0.1202, 0.6495], ["Al", 0.3722, 0.6905, 0.8962], ["O", 0.5884, 0.7594, 0.7522], ["Ti", 0.3339, 0.5124, 0.8382], ["Ti", 0.1306, 0.9752, 0.6695], ["O", 0.3033, 0.3975, 0.7425], ["O", 0.8517, 0.1661, 0.6533], ["N", 0.2734, 0.8134, 0.8031], ["Ti", 0.6003, 0.5506, 0.8812], ["N", 0.8135, 0.6475, 0.6501], ["N", 0.5261, 0.0074, 0.6537], ["O", 0.0024, 0.7144, 0.8027], ["Ti", 0.7461, 0.397, 0.8844], ["O", 0.775, 0.0561, 0.757], ["O", 0.3831, 0.6795, 0.6508], ["Ti", 0.9142, 0.1479, 0.7813], ["O", 0.3754, 0.6659, 0.8581], ["O", 0.9724, 0.5126, 0.9619], ["N", 0.0736, 0.5162, 0.7059], ["Ti", 0.6808, 0.5339, 0.6761], ["O", 0.5817, 0.8237, 0.8048], ["Al", 0.1478, 0.0005, 0.9439], ["O", 0.1429, 0.3356, 0.9606], ["O", 0.9462, 0.5785, 0.7535], ["Ti", 0.1184, 0.7219, 0.7712], ["O", 0.6706, 0.3265, 0.9628], ["Ti", 0.8599, 0.8082, 0.7149], ["Ti", 0.5263, 0.5869, 0.7264], ["Al", 0.7815, 0.4915, 0.7718], ["O", 0.3271, 0.5609, 0.7979], ["O", 0.7626, 0.721, 0.9029], ["O", 0.7448, 0.6909, 0.8087], ["O", 0.3143, 0.1661, 0.9613], ["Ti", 0.2913, 0.4792, 0.937], ["O", 0.0119, 0.8149, 0.6944], ["Ti", 0.0526, 0.9777, 0.7748], ["O", 0.9873, 0.5158, 0.6523], ["O", 0.7722, 0.3081, 0.9171], ["N", 0.6786, 0.676, 0.7029], ["O", 0.0447, 0.2514, 0.7028], ["Ti", 0.3647, 0.0088, 0.7844], ["O", 0.8265, 0.1892, 0.8127], ["Ti", 0.2654, 0.0157, 0.8863], ["O", 0.2858, 0.1608, 0.8635], ["Ti", 0.1768, 0.2329, 0.7195], ["O", 0.4593, 0.1556, 0.8108], ["O", 0.2222, 0.8935, 0.959], ["O", 0.9967, 0.0077, 0.6506], ["Ti", 0.0658, 0.3839, 0.885], ["O", 0.3912, 0.8392, 0.9122], ["O", 0.61, 0.9574, 0.7042], ["Al", 0.3827, 0.9492, 0.9368], ["O", 0.4936, 0.4807, 0.9582], ["Al", 0.6968, 0.1916, 0.9473], ["O", 0.9991, 0.2317, 0.9077], ["O", 0.1289, 0.8196, 0.6506], ["Al", 0.8481, 0.636, 0.8282], ["N", 0.2313, 0.0857, 0.7038], ["O", 0.3396, 0.6255, 0.9611], ["O", 0.4015, 0.1507, 0.754], ["Ti", 0.4095, 0.7717, 0.7866], ["O", 0.1636, 0.3847, 0.8532], ["N", 0.6125, 0.3129, 0.6574], ["Ti", 0.3196, 0.9977, 0.7237], ["O", 0.8392, 0.551, 0.6983], ["O", 0.8003, 0.4621, 0.8091], ["Al", 0.9424, 0.7572, 0.8934], ["Al", 0.8868, 0.453, 0.7212], ["O", 0.7365, 0.3473, 0.7464], ["O", 0.4951, 0.6257, 0.9099], ["Ti", 0.6466, 0.6635, 0.9377], ["Ti", 0.4157, 0.2568, 0.6808], ["O", 0.8796, 0.8295, 0.7553], ["O", 0.5025, 0.155, 0.7042], ["N", 0.5263, 0.4057, 0.709], ["N", 0.0123, 0.0322, 0.9577], ["N", 0.0999, 0.9197, 0.9068], ["Ti", 0.0082, 0.3742, 0.6781], ["O", 0.9005, 0.9812, 0.7988], ["O", 0.5369, 0.0368, 0.9591], ["N", 0.4698, 0.9389, 0.7633], ["O", 0.4909, 0.4913, 0.6524], ["N", 0.0947, 0.1468, 0.7604], ["Ti", 0.3224, 0.186, 0.8253], ["Ti", 0.7274, 0.8148, 0.7879], ["Ti", 0.2551, 0.6559, 0.7155], ["O", 0.4663, 0.4762, 0.8532], ["O", 0.3152, 0.3264, 0.9167], ["O", 0.3097, 0.8424, 0.7043], ["N", 0.6051, 0.4227, 0.9069], ["Ti", 0.2231, 0.3806, 0.7783], ["Al", 0.8474, 0.0117, 0.6672], ["O", 0.8755, 0.9659, 0.7021], ["Ti", 0.802, 0.3156, 0.8311], ["O", 0.6839, 0.872, 0.6526]]}, "structure_after_r2scan": {"lattice_angstrom": [[9.567, 5.524, 0.0], [-9.567, 5.524, 0.0], [0.0, 0.0, 45.846]], "sites_fractional": [["Ga", 0.9953, 0.5006, 0.6122], ["Ga", 0.1643, 0.8303, 0.6105], ["Ga", 0.9995, 0.0006, 0.609], ["Ga", 0.1647, 0.3411, 0.6127], ["Ga", 0.3367, 0.668, 0.612], ["Ga", 0.3291, 0.1624, 0.6103], ["Ga", 0.5, 0.4996, 0.6118], ["Ga", 0.6654, 0.8342, 0.6116], ["Ga", 0.5015, 0.0015, 0.6129], ["Ga", 0.6603, 0.3327, 0.6153], ["Ga", 0.8292, 0.6662, 0.6108], ["Ga", 0.8331, 0.1667, 0.6124], ["N", 0.1673, 0.6646, 0.5984], ["N", 0.333, 0.9969, 0.5977], ["N", 0.1654, 0.1725, 0.5983], ["N", 0.3339, 0.5005, 0.5978], ["N", 0.5007, 0.8356, 0.5976], ["N", 0.4963, 0.3309, 0.5982], ["N", 0.6626, 0.6679, 0.5976], ["N", 0.8322, 0.0005, 0.5975], ["N", 0.6678, 0.1701, 0.599], ["N", 0.8271, 0.4958, 0.5978], ["N", 0.9989, 0.8337, 0.5967], ["N", 0.997, 0.3343, 0.5983], ["Ga", 0.1669, 0.666, 0.5556], ["Ga", 0.3339, 0.9993, 0.5552], ["Ga", 0.167, 0.1686, 0.5553], ["Ga", 0.3336, 0.5001, 0.5555], ["Ga", 0.5001, 0.8339, 0.5554], ["Ga", 0.5007, 0.3335, 0.5557], ["Ga", 0.666, 0.667, 0.5553], ["Ga", 0.8325, 0.0002, 0.5551], ["Ga", 0.667, 0.168, 0.5562], ["Ga", 0.8319, 0.4984, 0.5557], ["Ga", 0.9996, 0.8329, 0.5547], ["Ga", 0.9995, 0.3335, 0.5557], ["N", 0.0, 0.5, 0.5414], ["N", 0.1667, 0.8333, 0.5414], ["N", 0.0, 0.0, 0.5414], ["N", 0.1667, 0.3333, 0.5414], ["N", 0.3333, 0.6667, 0.5414], ["N", 0.3333, 0.1667, 0.5414], ["N", 0.5, 0.5, 0.5414], ["N", 0.6667, 0.8333, 0.5414], ["N", 0.5, 0.0, 0.5414], ["N", 0.6667, 0.3333, 0.5414], ["N", 0.8333, 0.6667, 0.5414], ["N", 0.8333, 0.1667, 0.5414], ["Ga", 0.0, 0.5, 0.4987], ["Ga", 0.1667, 0.8333, 0.4987], ["Ga", 0.0, 0.0, 0.4987], ["Ga", 0.1667, 0.3333, 0.4987], ["Ga", 0.3333, 0.6667, 0.4987], ["Ga", 0.3333, 0.1667, 0.4987], ["Ga", 0.5, 0.5, 0.4987], ["Ga", 0.6667, 0.8333, 0.4987], ["Ga", 0.5, 0.0, 0.4987], ["Ga", 0.6667, 0.3333, 0.4987], ["Ga", 0.8333, 0.6667, 0.4987], ["Ga", 0.8333, 0.1667, 0.4987], ["N", 0.1667, 0.6667, 0.4847], ["N", 0.3333, 1.0, 0.4847], ["N", 0.1667, 0.1667, 0.4847], ["N", 0.3333, 0.5, 0.4847], ["N", 0.5, 0.8333, 0.4847], ["N", 0.5, 0.3333, 0.4847], ["N", 0.6667, 0.6667, 0.4847], ["N", 0.8333, 1.0, 0.4847], ["N", 0.6667, 0.1667, 0.4847], ["N", 0.8333, 0.5, 0.4847], ["N", 0.0, 0.8333, 0.4847], ["N", 1.0, 0.3333, 0.4847], ["Ga", 0.1667, 0.6667, 0.442], ["Ga", 0.3333, 1.0, 0.442], ["Ga", 0.1667, 0.1667, 0.442], ["Ga", 0.3333, 0.5, 0.442], ["Ga", 0.5, 0.8333, 0.442], ["Ga", 0.5, 0.3333, 0.442], ["Ga", 0.6667, 0.6667, 0.442], ["Ga", 0.8333, 1.0, 0.442], ["Ga", 0.6667, 0.1667, 0.442], ["Ga", 0.8333, 0.5, 0.442], ["Ga", 0.0, 0.8333, 0.442], ["Ga", 1.0, 0.3333, 0.442], ["N", 0.0, 0.5, 0.4281], ["N", 0.1667, 0.8333, 0.4281], ["N", 0.0, 0.0, 0.4281], ["N", 0.1667, 0.3333, 0.4281], ["N", 0.3333, 0.6667, 0.4281], ["N", 0.3333, 0.1667, 0.4281], ["N", 0.5, 0.5, 0.4281], ["N", 0.6667, 0.8333, 0.4281], ["N", 0.5, 0.0, 0.4281], ["N", 0.6667, 0.3333, 0.4281], ["N", 0.8333, 0.6667, 0.4281], ["N", 0.8333, 0.1667, 0.4281], ["Ga", 0.0, 0.5, 0.3854], ["Ga", 0.1667, 0.8333, 0.3854], ["Ga", 0.0, 0.0, 0.3854], ["Ga", 0.1667, 0.3333, 0.3854], ["Ga", 0.3333, 0.6667, 0.3854], ["Ga", 0.3333, 0.1667, 0.3854], ["Ga", 0.5, 0.5, 0.3854], ["Ga", 0.6667, 0.8333, 0.3854], ["Ga", 0.5, 0.0, 0.3854], ["Ga", 0.6667, 0.3333, 0.3854], ["Ga", 0.8333, 0.6667, 0.3854], ["Ga", 0.8333, 0.1667, 0.3854], ["N", 0.1667, 0.6667, 0.3714], ["N", 0.3333, 1.0, 0.3714], ["N", 0.1667, 0.1667, 0.3714], ["N", 0.3333, 0.5, 0.3714], ["N", 0.5, 0.8333, 0.3714], ["N", 0.5, 0.3333, 0.3714], ["N", 0.6667, 0.6667, 0.3714], ["N", 0.8333, 1.0, 0.3714], ["N", 0.6667, 0.1667, 0.3714], ["N", 0.8333, 0.5, 0.3714], ["N", 0.0, 0.8333, 0.3714], ["N", 1.0, 0.3333, 0.3714], ["H", 0.3333, 1.0, 0.3492], ["H", 0.1667, 0.1667, 0.3492], ["H", 0.3333, 0.5, 0.3492], ["H", 0.5, 0.8333, 0.3492], ["H", 0.6667, 0.6667, 0.3492], ["H", 0.6667, 0.1667, 0.3492], ["H", 0.8333, 0.5, 0.3492], ["H", 0.0, 0.8333, 0.3492], ["H", 1.0, 0.3333, 0.3492], ["Ga", 0.0007, 0.5014, 0.001], ["Ga", 0.1757, 0.838, 0.9984], ["Ga", 0.9999, 0.0031, 0.9972], ["Ga", 0.1667, 0.3319, 0.0011], ["Ga", 0.3356, 0.6621, 0.9994], ["Ga", 0.3309, 0.1664, 0.0013], ["Ga", 0.4995, 0.4969, 0.9997], ["Ga", 0.6677, 0.8315, 0.9997], ["Ga", 0.5062, 0.0046, 0.0007], ["Ga", 0.6675, 0.3349, 0.0031], ["Ga", 0.8315, 0.665, 0.9997], ["Ga", 0.8371, 0.1663, 0.0019], ["N", 0.1709, 0.6693, 0.0128], ["N", 0.3391, 0.0028, 0.0144], ["N", 0.1656, 0.1664, 0.0152], ["N", 0.3347, 0.4967, 0.0146], ["N", 0.5011, 0.8338, 0.0128], ["N", 0.4994, 0.3325, 0.0145], ["N", 0.6655, 0.6643, 0.014], ["N", 0.8323, 0.9972, 0.014], ["N", 0.6711, 0.1681, 0.015], ["N", 0.8343, 0.5023, 0.0152], ["N", 0.003, 0.8332, 0.0115], ["N", 0.0013, 0.3354, 0.0147], ["Ga", 0.1677, 0.6678, 0.056], ["Ga", 0.334, 0.0004, 0.0567], ["Ga", 0.1661, 0.1665, 0.0568], ["Ga", 0.3336, 0.4992, 0.0567], ["Ga", 0.5003, 0.8333, 0.0561], ["Ga", 0.4992, 0.3334, 0.0569], ["Ga", 0.6664, 0.6661, 0.0565], ["Ga", 0.8337, 0.9991, 0.0565], ["Ga", 0.6671, 0.1665, 0.0573], ["Ga", 0.8338, 0.5011, 0.0572], ["Ga", 0.0006, 0.8338, 0.0553], ["Ga", 0.0005, 0.3338, 0.057], ["N", 0.0, 0.5, 0.0706], ["N", 0.1667, 0.8333, 0.0706], ["N", 0.0, 0.0, 0.0706], ["N", 0.1667, 0.3333, 0.0706], ["N", 0.3333, 0.6667, 0.0706], ["N", 0.3333, 0.1667, 0.0706], ["N", 0.5, 0.5, 0.0706], ["N", 0.6667, 0.8333, 0.0706], ["N", 0.5, 0.0, 0.0706], ["N", 0.6667, 0.3333, 0.0706], ["N", 0.8333, 0.6667, 0.0706], ["N", 0.8333, 0.1667, 0.0706], ["Ga", 0.0, 0.5, 0.1133], ["Ga", 0.1667, 0.8333, 0.1133], ["Ga", 0.0, 0.0, 0.1133], ["Ga", 0.1667, 0.3333, 0.1133], ["Ga", 0.3333, 0.6667, 0.1133], ["Ga", 0.3333, 0.1667, 0.1133], ["Ga", 0.5, 0.5, 0.1133], ["Ga", 0.6667, 0.8333, 0.1133], ["Ga", 0.5, 0.0, 0.1133], ["Ga", 0.6667, 0.3333, 0.1133], ["Ga", 0.8333, 0.6667, 0.1133], ["Ga", 0.8333, 0.1667, 0.1133], ["N", 0.1667, 0.6667, 0.1273], ["N", 0.3333, 1.0, 0.1273], ["N", 0.1667, 0.1667, 0.1273], ["N", 0.3333, 0.5, 0.1273], ["N", 0.5, 0.8333, 0.1273], ["N", 0.5, 0.3333, 0.1273], ["N", 0.6667, 0.6667, 0.1273], ["N", 0.8333, 1.0, 0.1273], ["N", 0.6667, 0.1667, 0.1273], ["N", 0.8333, 0.5, 0.1273], ["N", 0.0, 0.8333, 0.1273], ["N", 1.0, 0.3333, 0.1273], ["Ga", 0.1667, 0.6667, 0.17], ["Ga", 0.3333, 1.0, 0.17], ["Ga", 0.1667, 0.1667, 0.17], ["Ga", 0.3333, 0.5, 0.17], ["Ga", 0.5, 0.8333, 0.17], ["Ga", 0.5, 0.3333, 0.17], ["Ga", 0.6667, 0.6667, 0.17], ["Ga", 0.8333, 1.0, 0.17], ["Ga", 0.6667, 0.1667, 0.17], ["Ga", 0.8333, 0.5, 0.17], ["Ga", 0.0, 0.8333, 0.17], ["Ga", 1.0, 0.3333, 0.17], ["N", 0.0, 0.5, 0.1839], ["N", 0.1667, 0.8333, 0.1839], ["N", 0.0, 0.0, 0.1839], ["N", 0.1667, 0.3333, 0.1839], ["N", 0.3333, 0.6667, 0.1839], ["N", 0.3333, 0.1667, 0.1839], ["N", 0.5, 0.5, 0.1839], ["N", 0.6667, 0.8333, 0.1839], ["N", 0.5, 0.0, 0.1839], ["N", 0.6667, 0.3333, 0.1839], ["N", 0.8333, 0.6667, 0.1839], ["N", 0.8333, 0.1667, 0.1839], ["Ga", 0.0, 0.5, 0.2266], ["Ga", 0.1667, 0.8333, 0.2266], ["Ga", 0.0, 0.0, 0.2266], ["Ga", 0.1667, 0.3333, 0.2266], ["Ga", 0.3333, 0.6667, 0.2266], ["Ga", 0.3333, 0.1667, 0.2266], ["Ga", 0.5, 0.5, 0.2266], ["Ga", 0.6667, 0.8333, 0.2266], ["Ga", 0.5, 0.0, 0.2266], ["Ga", 0.6667, 0.3333, 0.2266], ["Ga", 0.8333, 0.6667, 0.2266], ["Ga", 0.8333, 0.1667, 0.2266], ["N", 0.1667, 0.6667, 0.2406], ["N", 0.3333, 1.0, 0.2406], ["N", 0.1667, 0.1667, 0.2406], ["N", 0.3333, 0.5, 0.2406], ["N", 0.5, 0.8333, 0.2406], ["N", 0.5, 0.3333, 0.2406], ["N", 0.6667, 0.6667, 0.2406], ["N", 0.8333, 1.0, 0.2406], ["N", 0.6667, 0.1667, 0.2406], ["N", 0.8333, 0.5, 0.2406], ["N", 0.0, 0.8333, 0.2406], ["N", 1.0, 0.3333, 0.2406], ["H", 0.3333, 1.0, 0.2628], ["H", 0.1667, 0.1667, 0.2628], ["H", 0.3333, 0.5, 0.2628], ["H", 0.5, 0.8333, 0.2628], ["H", 0.6667, 0.6667, 0.2628], ["H", 0.6667, 0.1667, 0.2628], ["H", 0.8333, 0.5, 0.2628], ["H", 0.0, 0.8333, 0.2628], ["H", 1.0, 0.3333, 0.2628], ["Ti", 0.5157, 0.8513, 0.6722], ["N", 0.1782, 0.8891, 0.7552], ["O", 0.4015, 0.0975, 0.9168], ["O", 0.619, 0.4732, 0.7629], ["Ti", 0.6426, 0.1759, 0.6771], ["O", 0.9063, 0.581, 0.9063], ["O", 0.6642, 0.254, 0.857], ["O", 0.975, 0.7536, 0.8545], ["O", 0.9246, 0.4069, 0.8626], ["O", 0.2874, 0.3081, 0.809], ["Ti", 0.8336, 0.4941, 0.9414], ["Al", 0.9682, 0.6522, 0.6696], ["N", 0.1855, 0.0022, 0.8092], ["N", 0.2111, 0.5228, 0.9075], ["Ti", 0.442, 0.3007, 0.9328], ["O", 0.7383, 0.5326, 0.8591], ["Al", 0.3466, 0.4991, 0.6692], ["O", 0.1703, 0.4011, 0.6517], ["Ti", 0.554, 0.3101, 0.7406], ["O", 0.6671, 0.7991, 0.9598], ["O", 0.8235, 0.2942, 0.6956], ["O", 0.2453, 0.6547, 0.7563], ["O", 0.7896, 0.6243, 0.9592], ["Al", 0.6127, 0.9239, 0.7424], ["O", 0.2651, 0.8873, 0.8607], ["Al", 0.9967, 0.1771, 0.944], ["N", 0.3936, 0.6051, 0.7046], ["O", 0.2961, 0.3223, 0.6863], ["O", 0.0483, 0.3316, 0.7788], ["O", 0.8387, 0.1697, 0.9607], ["Ti", 0.1496, 0.8378, 0.8297], ["O", 0.2923, 0.1143, 0.6496], ["Al", 0.3764, 0.6899, 0.8963], ["O", 0.5855, 0.748, 0.7529], ["Ti", 0.3356, 0.5111, 0.8392], ["Ti", 0.1269, 0.9665, 0.67], ["O", 0.3068, 0.3877, 0.7433], ["O", 0.8537, 0.1605, 0.6533], ["N", 0.2738, 0.8057, 0.8033], ["Ti", 0.605, 0.5495, 0.8812], ["N", 0.8127, 0.6421, 0.6504], ["N", 0.5285, 0.0041, 0.6537], ["O", 0.0035, 0.7092, 0.8028], ["Ti", 0.7473, 0.3917, 0.8844], ["O", 0.7746, 0.0402, 0.7583], ["O", 0.3828, 0.675, 0.6514], ["Ti", 0.9152, 0.1368, 0.7823], ["O", 0.3775, 0.6666, 0.8583], ["O", 0.9742, 0.5102, 0.9617], ["N", 0.0748, 0.5099, 0.706], ["Ti", 0.6802, 0.5273, 0.6761], ["O", 0.5826, 0.8164, 0.8053], ["Al", 0.1521, 0.0016, 0.9437], ["O", 0.1447, 0.3335, 0.9607], ["O", 0.9453, 0.5702, 0.7534], ["Ti", 0.1184, 0.7134, 0.7712], ["O", 0.6713, 0.325, 0.9628], ["Ti", 0.8583, 0.7997, 0.7152], ["Ti", 0.5236, 0.575, 0.7275], ["Al", 0.7813, 0.4819, 0.7719], ["O", 0.3298, 0.5549, 0.7986], ["O", 0.7652, 0.7186, 0.9027], ["O", 0.7449, 0.6829, 0.8087], ["O", 0.3159, 0.1653, 0.9613], ["Ti", 0.2926, 0.4777, 0.9374], ["O", 0.0127, 0.8064, 0.6949], ["Ti", 0.0502, 0.9661, 0.7752], ["O", 0.9877, 0.51, 0.6524], ["O", 0.7745, 0.3055, 0.9172], ["N", 0.6767, 0.6653, 0.704], ["O", 0.0468, 0.2451, 0.7028], ["Ti", 0.3677, 0.0023, 0.7845], ["O", 0.8294, 0.1815, 0.8135], ["Ti", 0.2696, 0.0133, 0.8862], ["O", 0.2944, 0.1612, 0.8639], ["Ti", 0.1774, 0.2251, 0.7199], ["O", 0.4614, 0.1509, 0.8102], ["O", 0.2244, 0.892, 0.9589], ["O", 0.9942, 0.9994, 0.6504], ["Ti", 0.0681, 0.3818, 0.885], ["O", 0.3939, 0.8377, 0.9124], ["O", 0.6109, 0.9466, 0.7046], ["Al", 0.3848, 0.9467, 0.9371], ["O", 0.4963, 0.4814, 0.9583], ["Al", 0.6987, 0.1907, 0.9474], ["O", 0.0024, 0.2301, 0.9076], ["O", 0.1263, 0.813, 0.6504], ["Al", 0.8493, 0.6296, 0.8283], ["N", 0.2309, 0.0771, 0.7038], ["O", 0.3397, 0.6256, 0.961], ["O", 0.3999, 0.1386, 0.7536], ["Ti", 0.4095, 0.7631, 0.7873], ["O", 0.1632, 0.3817, 0.853], ["N", 0.613, 0.3078, 0.6572], ["Ti", 0.3163, 0.986, 0.7238], ["O", 0.8379, 0.5415, 0.6979], ["O", 0.8047, 0.4563, 0.8091], ["Al", 0.9453, 0.7554, 0.8933], ["Al", 0.8868, 0.4456, 0.7213], ["O", 0.7364, 0.3385, 0.7463], ["O", 0.4986, 0.6262, 0.9102], ["Ti", 0.6484, 0.6637, 0.9378], ["Ti", 0.4122, 0.2454, 0.6811], ["O", 0.8769, 0.8202, 0.7554], ["O", 0.5022, 0.1477, 0.7039], ["N", 0.5254, 0.3958, 0.7093], ["N", 0.0141, 0.0302, 0.9573], ["N", 0.1033, 0.9196, 0.9066], ["Ti", 0.0094, 0.3664, 0.6784], ["O", 0.9035, 0.9726, 0.7997], ["O", 0.539, 0.0359, 0.9593], ["N", 0.4705, 0.929, 0.7635], ["O", 0.4927, 0.4882, 0.6525], ["N", 0.0921, 0.1311, 0.7594], ["Ti", 0.3219, 0.1768, 0.8254], ["Ti", 0.7275, 0.8078, 0.7883], ["Ti", 0.2568, 0.6486, 0.7161], ["O", 0.4694, 0.4777, 0.8537], ["O", 0.3193, 0.3278, 0.917], ["O", 0.315, 0.8354, 0.7039], ["N", 0.6058, 0.4188, 0.9069], ["Ti", 0.2285, 0.3767, 0.7792], ["Al", 0.8461, 0.0045, 0.6672], ["O", 0.8744, 0.9572, 0.7018], ["Ti", 0.8074, 0.3109, 0.8314], ["O", 0.683, 0.8668, 0.6525]]}, "definitions": "The barrier for holes is the channel's valence edge less the insulator's, and that for electrons is the insulator's conduction edge less the channel's. By our own rule, the glass's valence edge passes over one filled level for every 20 anions, which in oxides usually puts it 0.2 to 0.7 eV under the highest, and with nitrogen can put it further. Its conduction edge passes over up to as many empty levels that are spread over fewer than ten atoms.", "run_times": ["r²SCAN and HSE06 on the channel's crystal (4 atoms): 11 s on 16 vCPUs (Intel Xeon).", "melt, quench and vibrations of the glass with PET-MAD, 6 runs (110 atoms): 1,560 to 2,005 s each on 4 vCPUs (AMD EPYC).", "r²SCAN relaxation of the glass in the DFT code, 6 runs (110 atoms): 157 to 852 s each on 16 vCPUs (AMD EPYC).", "levels of the glass in the DFT code, once with HSE06 and twice with dielectric-dependent PBE0, 6 runs (110 atoms): 272 to 704 s each on 16 vCPUs (AMD EPYC, Intel Xeon).", "melt and quench of the insulator on the channel with PET-MAD, 10 runs (294 atoms): 1,050 to 2,943 s each on 16 vCPUs (AMD EPYC).", "r²SCAN relaxation of the stack in the DFT code, 10 runs (384 atoms): 366 to 888 s each on 16 vCPUs (AMD EPYC, Intel Xeon)."]}